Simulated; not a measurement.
{"formula": "MgAl2Si2", "space_group": "P-3m1", "property": "surface energy and work function", "of": {"face": "(0 0 0 1)", "termination": "half a plane of Mg, with Si at 1.64 Å beneath it as cut"}, "method": {"name": "r²SCAN on a slab", "program": "dft", "known_error": "In our r²SCAN tests, work functions were 0.2 eV too low on average and up to 0.7 (37 faces of 16 crystals), and five elements' mean surface energies within 21% of measurement; compounds' are untested."}, "notes": ["The surface stress is rough: in our test on one face of a metal, it went from 0.8 to 1.9 N/m with the mesh and the thickness.", "The cut leaves half of one plane on each side, and a face that ends in a whole plane can have very different values.", "The cut breaks 21.0 Mg–Si (2.86 Å) bonds per nm², besides 21.0 Mg–Al (3.39 Å) contacts, for the two new faces together.", "The slab is bare and stoichiometric. A learned potential (PET-OMat) chose its cut and starting positions, from which r²SCAN relaxed it. A reconstruction may have been missed, and no other thickness was tried."], "structure": {"cell": {"a": 4.065, "c": 6.668}, "sites": [["Mg", "1a", 0, 0, 0], ["Al", "2d", "1/3", "2/3", 0.3661], ["Si", "2d", "1/3", "2/3", 0.7543]], "relaxed_in": "r²SCAN", "starting_structure": "a calculated one from the Materials Project", "slab": {"atoms": 20, "thickness_A": 13.3, "surface_cell": {"a": 4.06, "b": 7.04, "gamma": 90.0}}}, "values": {"surface_energy_J_per_m2": 0.69, "work_function_eV": 2.95, "tensile_surface_stress_averaged_over_directions_N_per_m": -1.0, "outer_atoms_move_out_from_slab_middle_A": {"Mg": -0.56}}, "ground_state": {"method": "r²SCAN", "program": "dft", "energy_above_hull_meV_per_atom": 38, "magnetic_order": "none"}, "run_times": {"this_property": ["The learned potential PET-OMat, first guess at the structure, which DFT may not use (5 atoms): 8 s on 4 vCPUs (AMD EPYC).", "The learned potential PET-OMat, screening and relaxations of candidate slabs, 3 runs (at most 112 atoms): from 45 s (1 face) to 6.8 min (12 faces) on 16 vCPUs, summing to 8.4 min.", "r²SCAN relaxation in a fixed cell, 4 runs (cell with vacuum): from 18 s (20 atoms, 54 k-points, 6 steps) to 32 s (40 atoms, 30 k-points, 5 steps) on 16 vCPUs (AMD EPYC), summing to 92 s.", "r²SCAN single point, 6 runs: from 18 s (20 atoms, 112 k-points, cell with vacuum) to 27 s (40 atoms, 63 k-points, cell with vacuum) on 16 vCPUs, summing to 2.4 min.", "r²SCAN single point, 2 runs (5 atoms): 37 s (2,058 k-points) and 47 s (2,394 k-points) on 4 vCPUs (AMD EPYC).", "Together these used 3.4 vCPU-hours.", "These runs were for 4 cuts of its faces together."]}}